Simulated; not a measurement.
{"formula": "Nb5Te8", "space_group": "P312", "property": "relaxed structure and formation energy", "method": {"name": "r²SCAN+rVV10", "program": "dft", "known_error": "On layered crystals in our tests, it missed measured formation enthalpies by 0.08 eV per atom and volumes by 1.9% on average. Its competing phases and elements may have used any of our builds. Put on one zero, their energies agreed within 0.13 meV per atom in nine of ten, but about one magnetic run in fifty ended in another state."}, "notes": ["A learned potential took the relaxation's first steps, and DFT finished it. No distortion of lower symmetry was looked for, except any that an order of spins or orbitals brings, so the crystal may be unstable against one.", "The values with spin–orbit coupling rest on a further run, with no atom moved and the spins started along c. All the others leave it out.", "The hull is built from a list of measured and predicted phases of these elements, in the same method. Most of those were relaxed by a learned potential and then loosely by DFT, which in a few left the potential's cell as it was.", "In our tests the cohesive energies of 22 transition metals missed by 0.4 eV per atom on average, and a compound carries its elements' errors in proportion.", "The states at the Fermi level are averaged over about 0.1 eV.", "A label such as Nb1 counts that element's sites, in the structure's order.", "The formation energy is relative to bcc Nb and trigonal Te.", "r²SCAN+rVV10 can give a metal moments that are too large, or that the real one lacks, and can choose the wrong order."], "caution": "Some of these results are doubtful; see the notes after them.", "structure": {"cell": {"a": 6.472, "c": 27.737}, "sites": [["Nb", "1a", 0, 0, 0], ["Nb", "2g", 0, 0, 0.1246], ["Nb", "2g", 0, 0, 0.3783], ["Nb", "2h", "1/3", "2/3", 0.1271], ["Nb", "2h", "1/3", "2/3", 0.2523], ["Nb", "2h", "1/3", "2/3", 0.3771], ["Nb", "2i", "2/3", "1/3", 0.1259], ["Nb", "2i", "2/3", "1/3", 0.3783], ["Te", "6l", 0.0013, 0.3427, 0.0617], ["Te", "6l", 0.0016, 0.3349, 0.5576], ["Te", "6l", 0.3321, 0.0084, 0.1902], ["Te", "6l", 0.3335, 0.0072, 0.6865]], "relaxed_in": "r²SCAN+rVV10", "before_relaxation": {"source": "a guess, made by putting other elements into another crystal's structure, and relaxing or resizing it with learned potentials", "space_group": "P312", "cell": {"a": 6.505, "c": 28.069}, "sites": [["Nb", "1a", 0, 0, 0], ["Nb", "2g", 0, 0, 0.1202], ["Nb", "2g", 0, 0, 0.3688], ["Nb", "2h", "1/3", "2/3", 0.1242], ["Nb", "2h", "1/3", "2/3", 0.2454], ["Nb", "2h", "1/3", "2/3", 0.3665], ["Nb", "2i", "2/3", "1/3", 0.1223], ["Nb", "2i", "2/3", "1/3", 0.3689], ["Te", "6l", 0.0013, 0.3429, 0.0588], ["Te", "6l", 0.0017, 0.3349, 0.5679], ["Te", "6l", 0.3316, 0.0076, 0.1856], ["Te", "6l", 0.3335, 0.0076, 0.6957]]}}, "values": {"formation_energy_eV_per_atom": -0.535, "energy_above_hull_meV_per_atom": 20, "cohesive_energy_eV_per_atom": 4.68, "band_gap_eV": 0.0, "states_at_fermi_level_per_eV_per_atom": 0.31, "unenhanced_sommerfeld_coefficient_mJ_per_K2_per_mol_of_atoms": 0.72, "density_g_per_cm3": 7.35, "volume_Å3_per_atom": 25.8, "magnetic_order": "ferrimagnetic", "kind_of_order_is_decided_in_this_method": false, "net_moment_μB_per_formula_unit": 0.43, "formation_energy_with_spin_orbit_eV_per_atom": -0.528, "band_gap_with_spin_orbit_eV": 0.0, "states_at_fermi_level_with_spin_orbit_per_eV_per_atom": 0.31, "dimensions_of_bonding": 2, "is_polar": false, "nearest_neighbours_Å": {"Nb–Te": 2.78}, "neighbours": {"Nb1 and Nb5": "6 Te at 2.78 to 2.81 Å and 2 Nb at 3.46 to 3.47 Å [NbTe₆ octahedron, angles 86 to 94°]", "Nb2, Nb4 and Nb6": "6 Te at 2.79 to 2.82 Å and 1 Nb at 3.46 to 3.47 Å [NbTe₆ trigonal prism]", "Nb3, Nb7 and Nb8": "6 Te at 2.78 to 2.80 Å [NbTe₆ trigonal prism]", "Te1, Te3 and Te4": "4 Nb at 2.78 to 2.82 Å", "Te2": "3 Nb (2 at 2.80 and 1 at 2.81 Å)"}, "lowest_mixture_of_other_formulas": [{"formula": "Nb3Te4", "space_group": "P6_3/m", "share_of_atoms": 0.538, "formation_energy_eV_per_atom": -0.561, "structure_is_from": "the Materials Project"}, {"formula": "NbTe2", "space_group": "C2/m", "share_of_atoms": 0.462, "formation_energy_eV_per_atom": -0.547, "structure_is_from": "the Materials Project"}], "energy_above_that_mixture_meV_per_atom": 20}, "notes_on_the_results": {"notes": ["Through its 6 Te, each Nb shares faces with 0 to 2 Nb, edges with 0 to 6 Nb, and corners with 0 to 12 Nb (Nb–Te–Nb 133 to 134°).", "The strongest bonds, judged by their lengths, form layers, and the shortest contact between those is Te–Te at 3.85 Å.", "Another structure of this formula, one built by analogy with a form of V₅Te₈, in space group C2/m, lies 3 meV per atom above the crystal, which counts as a tie, and has nearly the same volume.", "The relaxed crystal is itself among the listed phases, one built by analogy with a form of Nb₅S₈.", "The magnetic order is undecided, since the lowest states are too close to rank with confidence."]}, "run_times": {"relaxation_and_ground_state": ["The learned potential PET-MAD, first guess at the structure, which DFT may not use (39 atoms): 11 s on 4 vCPUs (AMD EPYC).", "r²SCAN+rVV10 single point, 18 runs: from 16 s (39 atoms, 16 k-points, spin-polarised, light settings) to 7.2 min (78 atoms, 36 k-points, spin-polarised, light settings) on 16 vCPUs, summing to 42 min.", "r²SCAN+rVV10 relaxation, 8 runs (spin-polarised): from 3.8 min (39 atoms, 128 k-points, 5 steps) to 9.0 min (78 atoms, 64 k-points, 5 steps) on 16 vCPUs (Intel Xeon), summing to 44 min.", "r²SCAN+rVV10 single point with band energies (39 atoms, 128 k-points, bands at 47 k-points, spin-polarised): 3.5 min on 16 vCPUs (AMD EPYC).", "r²SCAN+rVV10 single point with density of states (39 atoms, 48 k-points, 384-point k-mesh for the density of states, spin-polarised): 6.1 min on 16 vCPUs (Intel Xeon).", "r²SCAN+rVV10+SOC single point with density of states (39 atoms, 48 k-points, 384-point k-mesh for the density of states): 17 min on 16 vCPUs (Intel Xeon).", "Together these used 30 vCPU-hours."]}}